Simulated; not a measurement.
{"formula": "PbSe", "space_group": "Fm-3m", "property": "point defect", "of": {"defect": "interstitial Pb"}, "method": {"name": "DD-RSH-CAM supercell at one k-point, with the atoms held where r²SCAN+rVV10 left them after a search in PBEsol, and corrected for its size", "program": "VASP 6.6.1, with our DFT code for the band gap and the permittivities, and pydefect 0.10.1 for the correction", "known_error": "This sort of defect wasn't checked systematically, but donors' levels deeper than 0.1 eV were 0.4 eV from measured ones on average, and anion vacancies' 0.2 eV."}, "notes": ["Charges from +4 to 0 were calculated, in a supercell of 54 atoms whose images lie 13.0 Å apart. There, at one mean-value k-point, away from Γ, VASP relaxed ten defect structures with PBEsol, and then, with r²SCAN+rVV10, the best at each charge that the defect held. A relaxation stops, often at its first step in the second functional, once it is predicted to gain under 4 meV more in the first or 8 meV in the second, and that gain is counted. One that runs out of steps may have up to 50 meV left. The size correction (after Kumagai and Oba) uses a static permittivity of over 200.", "Only the nearest neighbours are listed, so longer bonds may be left out.", "A shallow level's depth isn't the hybrid's own, since the model takes its mass and permittivity from the study in r²SCAN.", "The remaining notes are on the crystal's structure and ground state.", "Without spin–orbit coupling, the gap in r²SCAN+rVV10 of a compound of Pb, Bi or Po can be far wider than the real one, as it is in PbTe and Bi₂Te₃.", "With spin–orbit coupling a gap in r²SCAN+rVV10 is usually too narrow, so it needn't be nearer the real one than the gap without."], "caution": "Some of these results are doubtful; see the notes after them.", "values": {"host_band_gap_eV": 0.53, "stable_charges": [2, 1, 0], "further_charges_may_be_stable": true, "transition_levels": [{"charges": "+2/+1", "above_valence_band_eV": 0.53, "below_conduction_band_eV": 0.0, "kind": "shallow donor"}, {"charges": "+1/0", "above_valence_band_eV": 0.53, "below_conduction_band_eV": 0.0, "kind": "shallow donor"}]}, "structure": {"cell": {"a": 6.14}, "sites": [["Pb", "4a", 0, 0, 0], ["Se", "4b", 0.5, 0.5, 0.5]], "relaxed_in": "r²SCAN+rVV10", "starting_structure": "a calculated one from the Materials Project"}, "ground_state": {"method": "r²SCAN+rVV10", "program": "our DFT code", "energy_above_hull_meV_per_atom": 0, "magnetic_order": "none"}, "notes_on_the_results": {"notes": ["VASP then ran DD-RSH-CAM on three of the defect's structures and on the perfect cell, with the atoms held. Those are the states that were stable in r²SCAN or might become so, and the hybrid hasn't tested any other charge. The valence-band top is the perfect cell's highest level, moved by r²SCAN's step from its k-point to the true top, and the gap of 0.5 eV is DD-RSH-CAM's by our DFT code. Spin–orbit coupling is left out, and may narrow that gap by up to about 1 eV. DD-RSH-CAM's share of exact exchange falls from 100% at short range to 6% at long range, which is the inverse of the crystal's electronic permittivity, and is half way between at 0.4 Å.", "As the Fermi level rises through the gap, the defect's charge goes from +2 to +1, then 0. (+2/+1) is shallow: no deeper state of its electron was found, and a hydrogen-like model with a calculated band mass of 0.17 free-electron masses binds it by under 0.01 eV. (+1/0) is shallow: no deeper state of its electron was found, and a hydrogen-like model with a calculated band mass of 0.17 free-electron masses binds it by under 0.01 eV. No negative state was found to be stable in the gap.", "Counting from the valence-band top, the study from r²SCAN+rVV10's energies, in HSE06's gap of 0.7 eV, has (+2/0) at 0.69 eV. That puts (+2/0) 0.03 eV below HSE06's conduction-band bottom.", "At a charge of +2, it has 4 Se at 2.85 to 2.96 Å and 4 Pb at 3.07 to 3.21 Å.", "No run was made at a negative charge, since the search stops where PBEsol shows no level of the defect's own for more electrons, so such a state isn't ruled out.", "The remaining notes are on the crystal's structure and ground state.", "The crystal's relaxation began in space group Pnma with 8 atoms in the primitive cell, and ended within 0.03 Å of the higher symmetry of space group Fm-3m.", "An estimate puts this formula's other structure higher. It rests on a stored DFT result in our DFT code's r²SCAN+rVV10."]}, "run_times": {"this_property": ["Our DFT code, r²SCAN DFPT permittivity and Born charges with their ground state (2 atoms, 9×9×9 k-mesh, further k-points of its own for the field's response): 14 s on 4 vCPUs (AMD EPYC).", "Our DFT code, RPA@r²SCAN dielectric matrix at one q-point with its ground state (2 atoms, 2×2×2 k-mesh, 519 empty bands, 150 eV screening cutoff): 4 s on 4 vCPUs (AMD EPYC).", "Our DFT code, DD-RSH-CAM single point (2 atoms, 6×6×6 k-mesh): 10 s on 16 vCPUs (AMD EPYC).", "Our DFT code, r²SCAN single point, 2 runs (2 atoms): 3 s (6×6×6 k-mesh) and 4 s (9×9×9 k-mesh) on 4 vCPUs (AMD EPYC).", "Our DFT code, r²SCAN single point with band energies, 3 runs (2 atoms, 7×7×7 k-mesh): from 3 s (bands at 73 k-points) to 4 s (bands at 4 k-points) on 4 vCPUs (AMD EPYC), summing to 10 s.", "Our DFT code, HSE06 single point (2 atoms, 6×6×6 k-mesh): 6 s on 16 vCPUs (AMD EPYC).", "Our DFT code, r²SCAN DFPT Γ-point phonons, permittivity and Born charges with their ground state (2 atoms, 9×9×9 k-mesh, further k-points of its own for the field's response): 20 s on 4 vCPUs (AMD EPYC).", "Our DFT code, r²SCAN DFPT Γ-point phonons with their ground state (2 atoms, 14×14×14 k-mesh): 7 s on 16 vCPUs (AMD EPYC).", "pydefect, finite-size charge corrections, 12 runs: 2 to 3 s each on 4 vCPUs (AMD EPYC), summing to 28 s.", "Its runs, timed or not, include those on the perfect crystal, and the semilocal search for the defect's structures."]}}